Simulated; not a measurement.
{"formula": "Sr6Si2NF", "space_group": "Fm-3m", "property": "phonon spectrum", "method": {"name": "harmonic phonons by finite displacements in r²SCAN+rVV10", "program": "Our DFT code for the forces and phonopy 4.13 for the interpolation, with our own scripts for the force constants and sums", "known_error": "In our tests of r²SCAN, 11 of 136 crystals with a measured structure had an imaginary mode, and in 7 crystals whose lowest mode was at 20i to 73i cm⁻¹, VASP's lay within 9 cm⁻¹ of it."}, "notes": ["The force constants are from frozen waves at 3 distinct wavevectors, on a superlattice that is at least 14 Å across.", "The band gap in r²SCAN+rVV10 is too small for Born charges, so the LO–TO splitting is left out near Γ, and the top of each band of modes may be too low. So may the highest frequency, and any gap between the bands may be too wide or not be real.", "The zone's boundary is listed only where a wave doubles the cell.", "The dispersion's lines are in the reciprocal axes of the conventional cell, and run from Γ up to the wave that doubles the primitive cell. A point with * is interpolated, which is least sure for the lowest branches, and can make a real mode imaginary. Without the LO–TO splitting, its longitudinal modes may be too low at ζ = 0, and any interpolated point is less sure.", "A negative frequency is an imaginary one."], "caution": "Some of these results are doubtful; see the notes after them.", "values": {"has_imaginary_modes": true, "most_imaginary_frequency_cm-1": -48, "most_imaginary_at": "Γ", "highest_frequency_cm-1": 437, "optical_frequencies_at_gamma_cm-1": [-48, -48, -48, 65, 65, 65, 109, 109, 109, 124, 124, 124, 140, 140, 162, 162, 162, 172, 172, 172, 229, 229, 229, 237, 420, 420, 420], "frequencies_at_zone_boundary_cm-1": {"X": [-43, 51, 51, 67, 67, 73, 81, 81, 97, 97, 111, 128, 128, 134, 140, 144, 146, 155, 155, 160, 163, 163, 207, 218, 231, 231, 233, 415, 415, 437], "L": [18, 30, 30, 39, 39, 45, 93, 93, 100, 110, 110, 116, 136, 136, 138, 138, 160, 160, 165, 165, 167, 174, 192, 202, 234, 234, 255, 413, 413, 432]}, "dispersion_cm-1": {"(ζ, 0, 0)": {"ζ = 0": [-48, -48, -48, 0, 0, 0, 65, 65, 65, 109, 109, 109, 124, 124, 124, 140, 140, 162, 162, 162, 172, 172, 172, 229, 229, 229, 237, 420, 420, 420], "ζ = 1/2*": [-46, 12, 12, 39, 39, 69, 73, 73, 75, 115, 115, 121, 121, 128, 140, 144, 149, 157, 163, 163, 166, 166, 187, 220, 231, 231, 242, 418, 418, 425], "ζ = 1": [-43, 51, 51, 67, 67, 73, 81, 81, 97, 97, 111, 128, 128, 134, 140, 144, 146, 155, 155, 160, 163, 163, 207, 218, 231, 231, 233, 415, 415, 437]}, "(ζ, ζ, 0)": {"ζ = 0": [-48, -48, -48, 0, 0, 0, 65, 65, 65, 109, 109, 109, 124, 124, 124, 140, 140, 162, 162, 162, 172, 172, 172, 229, 229, 229, 237, 420, 420, 420], "ζ = 1/2*": [-16, 26, 30, 42, 57, 68, 71, 75, 95, 115, 115, 124, 131, 132, 140, 146, 148, 157, 163, 163, 167, 174, 191, 208, 233, 233, 248, 413, 422, 426], "ζ = 1": [-43, 51, 51, 67, 67, 73, 81, 81, 97, 97, 111, 128, 128, 134, 140, 144, 146, 155, 155, 160, 163, 163, 207, 218, 231, 231, 233, 415, 415, 437]}, "(ζ, ζ, ζ)": {"ζ = 0": [-48, -48, -48, 0, 0, 0, 65, 65, 65, 109, 109, 109, 124, 124, 124, 140, 140, 162, 162, 162, 172, 172, 172, 229, 229, 229, 237, 420, 420, 420], "ζ = 1/4*": [-37, -31, -31, 35, 35, 60, 64, 76, 76, 119, 119, 121, 121, 123, 141, 141, 144, 160, 160, 169, 169, 169, 178, 222, 232, 232, 243, 416, 416, 426], "ζ = 1/2": [18, 30, 30, 39, 39, 45, 93, 93, 100, 110, 110, 116, 136, 136, 138, 138, 160, 160, 165, 165, 167, 174, 192, 202, 234, 234, 255, 413, 413, 432]}}, "density_of_states": {"bin_width_cm-1": 25, "percent_of_modes": [2, 7, 9, 8, 9, 17, 17, 4, 3, 10, 0, 0, 0, 0, 0, 0, 7, 3], "percent_imaginary": 3.8}, "mean_frequency_cm-1": null, "zero_point_energy_meV_per_atom": null, "vibrational_entropy_J_per_K_mol_atoms": null, "isochoric_heat_capacity_J_per_K_mol_atoms": null}, "structure": {"cell": {"a": 10.157}, "sites": [["Sr", "24e", 0.2434, 0, 0], ["Si", "8c", 0.25, 0.25, 0.25], ["N", "4a", 0, 0, 0], ["F", "4b", 0.5, 0.5, 0.5]], "relaxed_in": "r²SCAN+rVV10", "starting_structure": "a calculated one from the Alexandria database"}, "ground_state": {"method": "r²SCAN+rVV10", "program": "our DFT code", "energy_above_hull_meV_per_atom": 20, "magnetic_order": "none"}, "notes_on_the_results": {"notes": ["With so small a gap the electrons are smeared by 0.15 eV, as a metal's are, which can put some of them across it.", "There are imaginary modes at 2 of the 3 wavevectors that were calculated. The lowest calculated mode is 48i cm⁻¹ at Γ. It has 100% of its kinetic energy on Sr. Sr moves furthest. So the crystal would distort at 0 K, unless zero-point motion prevents it. Heat can make such a structure stable, which harmonic phonons can't show.", "The sums over the modes don't count as values, since they need every mode to be real. With every imaginary mode, which is 3.8% of all, taken as a real one of the same size, the sums over the zone give a mean frequency of 158 cm⁻¹, a zero-point energy of 29.4 meV per atom, and at 298 K an entropy of 38.5 and a heat capacity of 23.4 J/(K·mol of atoms). The lowest gap in the spectrum runs from 255 to 413 cm⁻¹.", "The remaining notes are on the crystal's structure and ground state.", "In r²SCAN+rVV10, a gap as narrow as this crystal's is often half the real one, or less."]}, "run_times": {"this_property": ["Our DFT code, r²SCAN+rVV10 single point (10 atoms, 6×6×6 k-mesh): 13 s on 4 vCPUs (AMD EPYC).", "Our DFT code, r²SCAN+rVV10 single point, 12 runs: from 15 s (10 atoms, 6×6×6 k-mesh) to 39 s (20 atoms, 108 k-points) on 16 vCPUs (AMD EPYC), summing to 5.0 min.", "phonopy, phonon spectrum and thermal properties from given force constants (10 atoms): 2 s on 4 vCPUs (AMD EPYC).", "phonopy, phonon density of states from given force constants (10 atoms): 2 s on 4 vCPUs (AMD EPYC).", "phonopy, phonon dispersion from given force constants (10 atoms): 2 s on 4 vCPUs (AMD EPYC).", "Together these used 82 vCPU-minutes."]}}